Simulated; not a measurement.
{"formula": "ScTiZn2", "space_group": "P4/mmm", "property": "optical response and colour of a metal", "method": {"name": "r²SCAN", "program": "dft", "known_error": "In our tests on 21 metals, its reflectance near 633 nm missed the measured one by 4 percentage points in the median, but by 19 to 28 in copper, TiN and AuAl₂, and in an earlier test by 38 in VN."}, "notes": ["The spectrum is that of independent particles, without local fields or spin–orbit coupling. The free electrons' damping isn't calculated, but taken as 0.1 eV. The transitions between bands are smeared by 0.1 eV, and their lifetimes, which would smooth peaks and dips, are left out.", "A reflectance is a flat surface's at normal incidence, and the colour is that of its mirror reflection in daylight. They and ε are means over polarisations. The film is free-standing and has that mean ε, and the sunlight is AM1.5G. The sphere is far smaller than the wavelength, and a value for a range is a mean over photon energy.", "These are the figures of the magnetic order that is given, and can change much with that order. The plasma energy and colour can be far off if the moments are false. Its magnetic order, with its orbitals, has less symmetry than the structure, and so adds to any difference between polarisations. Domains, or warmth, would average that part out.", "The lowest plasmon is taken as the first energy at which ε₁ rises through zero with an ε₂ under 2, or under 5 if that zero is sharp. The strongest peak of energy loss can lie far higher. Over 8 eV ε₁ often grazes zero, so the plasmon can be many eV wide, and another zero could have counted. Its energy hasn't been tested against measurement.", "The remaining notes are on the crystal's structure and ground state.", "r²SCAN can give a metal moments that are too large, or that the real one lacks, and can choose the wrong order."], "caution": "The crystal's structure or ground state is in some doubt; see the notes after the results.", "values": {"unscreened_plasma_energy_of_free_electrons_eV": 3.14, "polarisation_of_plasmon_and_onset": "across c", "lowest_plasmon_eV": 14.08, "interband_onset_eV": null, "reflectance_percent": {"450 nm": 50, "550 nm": 50, "633 nm": 51, "650 nm": 50}, "permittivity_at_633_nm": {"ε1": 3.5, "ε2": 19}, "interband_ε2": {"0.5 eV": 37, "0.75 eV": 20, "1 eV": 22, "1.25 eV": 24, "1.5 eV": 22, "2 eV": 19, "3 eV": 12, "5 eV": 6.4}, "colour_CIELAB": {"L*": 76, "a*": 0, "b*": 1, "C*": 1}, "sunlight_absorbed_by_an_opaque_piece_percent": 48, "daylight_through_a_10_nm_film_percent": 25, "width_of_hyperbolic_range_eV": null, "absorption_of_a_small_sphere_in_water_um2_per_um3": {"400 to 700 nm": 16, "700 to 1350 nm": 5.4}, "mean_interband_ε2_from_800_to_2500_nm": 24}, "structure": {"cell": {"a": 3.271, "c": 6.312}, "sites": [["Sc", "1a", 0, 0, 0], ["Ti", "1b", 0, 0, 0.5], ["Zn", "2h", 0.5, 0.5, 0.2683]], "relaxed_in": "r²SCAN", "starting_structure": "a calculated one from the Alexandria database"}, "ground_state": {"method": "r²SCAN", "program": "dft", "energy_above_hull_meV_per_atom": 29, "magnetic_order": "antiferromagnetic"}, "notes_on_the_results": {"notes": ["The free electrons' plasma energy is 3.14 eV (3.4 across c and 2.7 along c). The plasmon is given for light polarised across c, where the crystal conducts best. That polarisation's ε₁ first rises through zero at 0.79 eV, but with an ε₂ of 19 that is too damped to count as a plasmon. The lowest zero that is sharp, or has little loss, is the plasmon at 14.08 eV.", "Up to 8 eV, the mean ε₂ of the transitions between bands has local peaks of 25 at 1.2 eV and 16 at 6.5 eV. For light polarised across c, the ε₂ of the transitions between bands is already over 1 at 0.3 eV, the lowest energy that is looked at, so no onset is given. A clear window, in which it stays under 1 just above the plasmon, is looked for only where the plasmon lies under 5 eV.", "Between 0.5 and 5 eV, a small sphere of it in water absorbs with its most prominent peak at 4.35 eV, where its cross-section for each volume is 56 μm² per μm³ and ε is −0.43 + 6.4i for the polarisation that absorbs most. The sphere's plasmon needs ε₁ near −3.5 and a small ε₂.", "From 4.50 eV to 5.01 eV, ε₁ is negative for one polarisation and positive for another, and that is the widest of several such stretches. But to count as hyperbolic it has to be larger in size than ε₂ in both, and no such range is 0.05 eV wide. Within that stretch it comes nearest at 4.80 eV, where ε is 2.2 + 6.7i across c and −0.99 + 6.5i along c.", "The order of its spins splits polarisations that the structure makes alike, so its contrast between polarisations and any hyperbolic range may owe something to that order, and aren't given as values.", "The remaining notes are on the crystal's structure and ground state.", "In its magnetic order, a distortion strains the crystal by up to 0.6%, which is averaged out in the structure that is given."]}, "run_times": {"this_property": ["r²SCAN single point with independent-particle optics (8 atoms, 1,600 k-points, 400-point k-mesh for the optics, 110 bands, k·p interpolation between the k-points, spin-polarised): 67 s on 16 vCPUs (AMD EPYC)."]}}